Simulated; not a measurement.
{"material": "amorphous Hf₆₇Zr₃₃ oxide", "family": "optical oxide films and glasses", "design": {"base": "Hf", "second": "Zr", "second_percent": 33, "third": null, "third_percent": 0, "fourth": null, "fourth_percent": 0}, "nominal_atomic_percent": {"Hf": 22.33, "O": 66.67, "Zr": 11.0}, "method": "One cell of this glass, which learned potentials quenched from the melt and DFT then relaxed. One cell's values scatter about the glass's. Springs kept the hot anions from pairing. So fast a quench leaves more disorder than a real glass has, and the composition may really crystallise or unmix. VASP then calculated the cells in r²SCAN+rVV10 at one k-point, without spin. A cell counts as relaxed if no force is over 0.15 eV/Å. A learned potential proposes how the ions follow a strain or a field, and directions in which it slides are pinned. That can leave one cell's modulus a fifth too high. The moduli are Voigt's averages, an upper bound. Neighbours are counted within 1.32 times the cation's usual distance to its three nearest anions, and their means are over the cations. The mean bond length averages each kind of bond's median. The formation energy is from the elements' crystals and molecules, whose runs had their own cutoff and k-meshes, with no correction. The electrons' responses are plain r²SCAN's. The spectrum is of independent electrons on a finer mesh, with the empty bands raised by HSE06's shift. Tauc's line is fitted where α is 30,000 to 200,000 per cm, and no gap is given where it ends well below the cells' lowest transitions. The index is at 633 nm, from ε∞ in a finite field, with that spectrum's dispersion.", "check_against_measurements": {"summary": "Against measurements on dense films and bulk glasses of oxides and oxynitrides, this method's mean error, and its root-mean-square error in a change, were: density 1% low and 5% (45 cases); Young's modulus 18% low and 21% (29 cases); index 1% high and 3% (34 cases); dielectric constant κ 3% low and 37% (76 cases); Tauc gap 13% low and 23% (31 cases, and 1 with no value). Over amorphous materials of all sorts, they were 1% high and 2% for 50 bond lengths, and 1% high and 13% for 53 coordination numbers. No formation energy or thermal conductivity was compared.", "properties": {"density": {"bar": "met", "least_change_taken_as_resolved": "12%"}, "Young's modulus": {"bar": "missed, with an error in a change of 21% (23% among films), against a bar of 11% and 64% for predicting no change", "least_change_taken_as_resolved": "26%"}, "refractive index": {"bar": "missed, with an error in a change of 4.1% among films, against a bar of 3.5% and 19% for predicting no change", "least_change_taken_as_resolved": "7%"}, "dielectric constant κ": {"bar": "missed, with an error in a change of 37% (45% among films), against a bar of 15% and 90% for predicting no change", "least_change_taken_as_resolved": "57%"}, "Tauc gap": {"bar": "missed, with an error in a change of 23%, against a bar of 9% and 39% for predicting no change", "least_change_taken_as_resolved": "26%"}, "mean bond length": {"bar": "missed, with an error in a change of 2.7% among films, against a bar of 2% and 22% for predicting no change", "least_change_taken_as_resolved": "4%"}, "mean coordination number": {"bar": "missed, with an error in a change of 13% (15% among films), against a bar of 10% and 69% for predicting no change", "least_change_taken_as_resolved": "17%"}}}, "known_limit": "In the comparison with measurements, five of nine films with much La or Zr had a calculated κ of 1.6 to 1.8 times the measured one, though two of LaLuO₃ had a third too little. So a rise in κ that comes from adding either may not be real.", "atoms_in_the_cell": {"Hf": 23, "O": 68, "Zr": 11}, "density_g_per_cm3": 8.086, "youngs_modulus_gpa": 157.385, "mean_coordination": 6.412, "mean_bond_length_angstrom": 2.111, "formation_energy_ev_per_atom": -3.703, "bulk_modulus_gpa": 151.516, "shear_modulus_gpa": 59.307, "failures": [], "structure_from_the_learned_potential": {"cubic_cell_side_angstrom": 10.824, "positions_angstrom": {"Hf": [[2.846, 7.579, 1.322], [9.473, 3.158, 6.089], [4.843, 10.73, 10.634], [0.608, 0.822, 4.855], [6.625, 4.059, 4.889], [5.988, 7.015, 6.389], [7.013, 9.788, 7.716], [3.72, 3.883, 6.875], [3.689, 5.977, 4.054], [1.582, 10.198, 10.624], [6.382, 8.679, 3.701], [6.339, 2.144, 7.831], [4.196, 3.306, 1.876], [7.235, 8.413, 10.747], [2.84, 0.322, 7.501], [8.204, 0.924, 0.111], [1.25, 3.827, 3.864], [2.166, 4.921, 9.999], [5.586, 0.979, 4.696], [0.139, 7.579, 10.232], [8.607, 10.228, 5.059], [10.214, 0.155, 8.256], [0.701, 2.403, 0.508]], "O": [[7.418, 2.445, 9.576], [5.498, 4.243, 0.683], [5.189, 2.652, 6.028], [0.348, 6.846, 8.39], [6.705, 10.479, 0.576], [4.649, 9.992, 3.653], [4.355, 1.385, 1.04], [0.097, 9.438, 9.393], [2.627, 3.38, 0.376], [2.596, 4.545, 5.287], [0.559, 2.809, 5.511], [5.715, 0.376, 8.771], [3.153, 10.762, 9.461], [6.671, 6.509, 10.812], [2.796, 2.266, 7.404], [6.784, 8.069, 1.877], [5.117, 6.32, 8.117], [4.053, 0.056, 5.979], [6.885, 0.576, 6.431], [2.792, 9.013, 7.322], [2.539, 7.029, 5.742], [2.509, 7.573, 3.294], [2.268, 8.22, 10.068], [5.313, 8.686, 7.436], [9.424, 1.266, 5.263], [9.413, 10.768, 1.328], [0.185, 5.369, 4.717], [5.282, 4.527, 3.272], [0.44, 3.839, 9.888], [1.277, 6.191, 0.542], [2.058, 10.233, 4.235], [8.6, 8.489, 3.83], [7.683, 5.006, 8.838], [9.457, 2.582, 0.27], [4.185, 1.885, 3.461], [7.077, 8.783, 5.771], [1.623, 1.847, 3.452], [7.762, 6.151, 6.398], [8.096, 4.82, 1.795], [3.42, 9.648, 1.126], [3.787, 6.153, 10.244], [0.618, 1.027, 9.77], [0.849, 8.756, 1.228], [7.77, 8.033, 8.695], [1.589, 0.719, 1.283], [5.035, 5.287, 5.732], [6.983, 6.41, 3.963], [8.399, 10.656, 9.316], [9.2, 8.209, 0.396], [10.004, 4.652, 7.45], [6.785, 2.384, 3.964], [9.06, 9.885, 6.999], [10.345, 10.197, 3.929], [9.638, 5.858, 10.179], [2.789, 4.576, 2.756], [2.392, 5.083, 7.972], [8.663, 4.365, 4.635], [9.621, 2.094, 7.964], [4.466, 6.694, 2.116], [0.923, 0.207, 6.807], [4.847, 7.696, 4.768], [4.997, 3.538, 8.528], [0.202, 3.763, 2.07], [7.069, 10.601, 3.815], [10.012, 6.782, 2.633], [10.072, 7.161, 6.193], [7.531, 3.303, 6.708], [5.216, 8.745, 10.069]], "Zr": [[5.803, 5.095, 9.649], [3.1, 0.342, 2.693], [3.243, 8.964, 5.243], [9.202, 3.645, 9.257], [1.029, 6.008, 6.52], [3.899, 7.888, 8.775], [9.114, 6.432, 4.548], [9.887, 5.284, 1.337], [9.9, 9.037, 2.233], [9.011, 6.491, 7.973], [6.385, 5.87, 1.968]]}}, "structure_relaxed_by_dft": {"cubic_cell_side_angstrom": 10.837, "positions_angstrom": {"Hf": [[2.85, 7.591, 1.324], [9.486, 3.156, 6.098], [4.838, 10.73, 10.653], [0.606, 0.822, 4.864], [6.626, 4.059, 4.908], [5.999, 7.024, 6.4], [7.013, 9.802, 7.722], [3.729, 3.89, 6.884], [3.698, 5.98, 4.069], [1.571, 10.219, 10.647], [6.388, 8.681, 3.71], [6.338, 2.142, 7.833], [4.203, 3.311, 1.883], [7.242, 8.418, 10.763], [2.852, 0.309, 7.514], [8.204, 0.929, 0.11], [1.258, 3.828, 3.864], [2.162, 4.92, 10.02], [5.589, 0.975, 4.704], [0.144, 7.601, 10.232], [8.614, 10.242, 5.068], [10.226, 0.153, 8.256], [0.693, 2.407, 0.514]], "O": [[7.427, 2.443, 9.573], [5.497, 4.252, 0.687], [5.197, 2.654, 6.03], [0.369, 6.86, 8.394], [6.712, 10.474, 0.56], [4.647, 9.999, 3.658], [4.376, 1.391, 1.046], [0.108, 9.455, 9.391], [2.623, 3.379, 0.389], [2.606, 4.533, 5.285], [0.556, 2.81, 5.504], [5.707, 0.375, 8.776], [3.146, 10.785, 9.481], [6.659, 6.522, 10.824], [2.812, 2.257, 7.388], [6.835, 8.072, 1.886], [5.108, 6.316, 8.122], [4.076, 0.043, 5.993], [6.898, 0.577, 6.436], [2.793, 9.017, 7.331], [2.561, 7.022, 5.755], [2.53, 7.601, 3.314], [2.273, 8.239, 10.091], [5.32, 8.69, 7.455], [9.439, 1.264, 5.288], [9.446, 10.76, 1.277], [0.187, 5.364, 4.721], [5.29, 4.534, 3.276], [0.426, 3.867, 9.927], [1.271, 6.205, 0.543], [2.058, 10.263, 4.251], [8.611, 8.49, 3.855], [7.687, 5.012, 8.852], [9.464, 2.584, 0.263], [4.192, 1.892, 3.47], [7.07, 8.799, 5.776], [1.631, 1.852, 3.452], [7.77, 6.16, 6.413], [8.126, 4.86, 1.795], [3.42, 9.663, 1.128], [3.774, 6.159, 10.263], [0.595, 1.031, 9.79], [0.851, 8.768, 1.226], [7.775, 8.044, 8.705], [1.604, 0.74, 1.283], [5.038, 5.295, 5.738], [6.984, 6.42, 3.98], [8.407, 10.686, 9.313], [9.214, 8.205, 0.391], [10.015, 4.659, 7.461], [6.794, 2.386, 3.975], [9.065, 9.894, 7.004], [10.344, 10.235, 3.905], [9.645, 5.882, 10.165], [2.801, 4.594, 2.755], [2.389, 5.073, 7.987], [8.662, 4.37, 4.653], [9.641, 2.1, 7.968], [4.482, 6.724, 2.127], [0.931, 0.218, 6.82], [4.86, 7.698, 4.777], [5.005, 3.544, 8.53], [0.199, 3.774, 2.076], [7.068, 10.603, 3.826], [10.044, 6.799, 2.638], [10.086, 7.16, 6.202], [7.542, 3.298, 6.717], [5.218, 8.749, 10.086]], "Zr": [[5.806, 5.101, 9.661], [3.102, 0.351, 2.699], [3.243, 8.96, 5.231], [9.207, 3.647, 9.266], [1.028, 6.005, 6.536], [3.893, 7.894, 8.783], [9.128, 6.431, 4.551], [9.924, 5.307, 1.323], [9.903, 9.038, 2.238], [9.022, 6.498, 7.989], [6.394, 5.875, 1.974]]}}, "run_times": ["melt and quench on the learned potential PET-MAD-S 1.6 (with VASP's single points, to correct its pressure), 6 runs (99 to 102 atoms): 6,567 to 11,478 s each on 4 vCPUs (AMD EPYC).", "r²SCAN+rVV10 relaxation in VASP, 6 runs (99 to 102 atoms): 400 to 1,282 s each on 16 vCPUs (AMD EPYC, Intel Xeon).", "r²SCAN response to a field in VASP, 4 runs (99 to 102 atoms): 1,386 to 2,286 s each on 16 vCPUs (AMD EPYC).", "r²SCAN+rVV10 force constants in VASP, 4 runs (99 to 102 atoms): 801 to 1,277 s each on 16 vCPUs (AMD EPYC).", "r²SCAN+rVV10 elastic constants in VASP, 6 runs (99 to 102 atoms): 949 to 1,501 s each on 16 vCPUs (AMD EPYC, Intel Xeon).", "HSE06 levels in VASP, 4 runs (99 to 102 atoms): 182 to 296 s each on 16 vCPUs (AMD EPYC, Intel Xeon).", "r²SCAN optical spectrum in VASP, 4 runs (99 to 102 atoms): 614 to 939 s each on 16 vCPUs (AMD EPYC)."]}